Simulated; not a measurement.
{"formula": "BaMnO3", "space_group": "P6_3/mmc", "property": "the optical frequencies, with the atoms that move in each", "method": {"name": "lattice dynamics at Γ, starting from the crystal as relaxed in r²SCAN+rVV10", "program": "our DFT code", "run_in": "r²SCAN+rVV10", "as_run": ["Our DFT code calculated the vibrations at Γ from displacements in r²SCAN+rVV10, for the relaxed crystal, in its magnetic order and averaged over that order's domains."], "in_general": "The harmonic frequencies at the zone centre of the primitive cell are calculated in the ground state's own method and magnetic order, for a metal or an insulator. They leave out the longitudinal shift, anharmonicity and the rest of the zone, so they can't show that a crystal is stable. Against 15 or more crystals' measurements, r²SCAN's and HSE06's highest frequency was typically 2 or 3% off, more if soft. Our DFT code gives the force constants, or VASP the forces on displaced atoms, from which our own scripts take them. The scripts impose the crystal's symmetry and the acoustic sum rule, and find the modes."}, "notes": ["Our DFT code calculated the vibrations at Γ from displacements in r²SCAN+rVV10, for the relaxed crystal, in its magnetic order and averaged over that order's domains."], "values": {"lowest_optical_vibration_at_Γ_in_cm⁻¹": 45, "highest_vibration_at_Γ_without_the_longitudinal_shift_in_cm⁻¹": 680}, "structure": {"cell": {"a": 5.677, "c": 4.784}, "sites": [["Ba", "2c", "1/3", "2/3", 0.25], ["Mn", "2a", 0, 0, 0], ["O", "6h", 0.8507, 0.7014, 0.25]], "relaxed_in": "r²SCAN+rVV10", "starting_structure": "a calculated one from the Materials Project"}, "notes_on_the_results": {"notes": ["Optical vibrations at Γ in cm⁻¹, each with the element that has the largest share of its kinetic energy: 45 (43% Ba), 75 (100% Ba), 120 (×2, 100% Ba), 146 (×2, 43% Ba), 157 (100% O), 248 (×2, 98% Mn), 278 (100% O), 350 (×2, 100% O), 379 (52% O), 404 (×2, 90% O), 407 (×2, 98% O), 425 (×2, 100% O), 428 (67% Mn), 545 (×2, 100% O), 569 (100% O), 617 (×2, 61% O), 660 (67% O), 680 (100% O). In a polar crystal these are the transverse frequencies.", "Each element's frequency in cm⁻¹, if one of its atoms moved in every primitive cell, all in step, with the other atoms held, as a root mean square over sites and directions: Ba 96, Mn 366 and O 448. The root mean square of all the frequencies at Γ, with the three acoustic ones as zero, is 386 cm⁻¹."]}, "run_times": {"this_calculation": ["Our DFT code, r²SCAN+rVV10 finite-difference Γ-point phonons with their ground state (20 atoms, 60 k-points, spin-polarised): 29 min on 16 vCPUs (Intel Xeon)."]}}